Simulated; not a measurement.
{"formula": "Ti3Mn2Co", "space_group": "P4/mmm", "property": "Bader charges", "method": {"name": "r²SCAN, with Bader's analysis of the density", "program": "our DFT code", "known_error": "In our tests on over 100 crystals, our DFT code's and VASP's mean charges of an element differed by 0.01 e in the median, and by about 0.3 e at most, in perchlorates, where our DFT code's match a calculation with all the electrons."}, "notes": ["Sites are numbered by element in the order of the structure's list, and are given only where an element's atoms differ by 0.05 e or more.", "A Bader charge is not an oxidation state: in a salt it's usually smaller, and in an alloy it also counts how the atoms share the space.", "Our own script averages the atoms' charges, and gives any maximum of the density on a bond between two like atoms of a non-metal or metalloid to those atoms.", "Electrons between the atoms, as in an electride, count as an atom's unless the density has a maximum there.", "The remaining notes are on the crystal's structure and ground state.", "r²SCAN puts the magnetic metals Cr, Fe and Co too low in energy beside many of their compounds, so one that has been made can seem unstable, most of all where that element is among its competing phases.", "r²SCAN can give a metal moments that are too large, or that the real one lacks, and can choose the wrong order."], "caution": "The crystal's structure or ground state is in some doubt; see the notes after the results.", "values": {"mean_charges_e": {"Ti": 1.2, "Mn": -1.14, "Co": -1.3}, "charges_of_unlike_sites_e": {"Ti1": 1.16, "Ti2": 1.22}, "mean_basin_volumes_Å3": {"Ti": 10.0, "Mn": 16.4, "Co": 16.6}}, "structure": {"cell": {"a": 2.981, "c": 8.93}, "sites": [["Ti", "1a", 0, 0, 0], ["Ti", "2g", 0, 0, 0.332], ["Mn", "2h", 0.5, 0.5, 0.1691], ["Co", "1d", 0.5, 0.5, 0.5]], "relaxed_in": "r²SCAN", "starting_structure": "a calculated one from the Alexandria database"}, "ground_state": {"method": "r²SCAN", "program": "our DFT code", "energy_above_hull_meV_per_atom": 13, "magnetic_order": "ferrimagnetic", "kind_of_order_is_decided_in_this_method": false}, "notes_on_the_results": {"notes": ["The remaining notes are on the crystal's structure and ground state.", "The magnetic order is undecided, since the lowest states are too close to rank with confidence."]}, "run_times": {"this_property": ["Our DFT code, r²SCAN single point with Bader charges (6 atoms, 1,152 k-points, spin-polarised): 62 s on 4 vCPUs (AMD EPYC)."]}}